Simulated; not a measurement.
{"formula": "Hf3ZrO8", "space_group": "P1", "property": "point defect", "of": {"defect": "interstitial Hf"}, "method": {"name": "HSE06 supercell at one k-point, with the atoms held where r²SCAN left them after a search in PBEsol, and corrected for its size", "program": "VASP 6.6.1, with our DFT code for the band gap and the permittivities, and pydefect 0.10.1 for the correction", "known_error": "This sort of defect wasn't checked systematically, but donors' levels deeper than 0.1 eV were 0.3 eV from measured ones on average, and anion vacancies' 0.5 eV."}, "notes": ["Charges from +4 to 0 were calculated, in a supercell of 96 atoms whose images lie 10.5 Å apart. There, at one mean-value k-point, away from Γ, VASP relaxed eleven defect structures with PBEsol, and then, with r²SCAN, the best at each charge that the defect held. A relaxation stops, often at its first step in the second functional, once it is predicted to gain under 4 meV more in the first or 8 meV in the second, and that gain is counted. One that runs out of steps may have up to 50 meV left. The size correction (after Kumagai and Oba) uses a static permittivity of 20 to 25 by axis.", "Each charge's spin was chosen in PBEsol, at a k-point that splits degenerate levels, so a higher one may be the true one. Only its likeliest places were calculated, so a lower one may have been missed. Only the nearest neighbours are listed, so longer bonds may be left out.", "The remaining notes are on the crystal's structure and ground state.", "The gap in r²SCAN is typically 20 to 30% too narrow, by our tests."], "caution": "Some of these results are doubtful; see the notes after them.", "structure": {"cell": {"a": 5.041, "b": 5.069, "c": 5.256, "alpha": 90.09, "beta": 90.01, "gamma": 90.15}, "sites": [["Hf", "1a", 0, 0, 0], ["Hf", "1a", 0, 0.5007, 0.4353], ["Hf", "1a", 0.5346, 0.5004, 0.9356], ["Zr", "1a", 0.5329, 0.0008, 0.4989], ["O", "1a", 0.1954, 0.1417, 0.3358], ["O", "1a", 0.2008, 0.6429, 0.1035], ["O", "1a", 0.3369, 0.1406, 0.8374], ["O", "1a", 0.3373, 0.6371, 0.6027], ["O", "1a", 0.7301, 0.2514, 0.1981], ["O", "1a", 0.7312, 0.7498, 0.2353], ["O", "1a", 0.8069, 0.2504, 0.7001], ["O", "1a", 0.8076, 0.7491, 0.7367]], "relaxed_in": "r²SCAN", "starting_structure": "an ordered model of a disordered alloy, made by putting other elements into a structure from the Materials Project or the Crystallography Open Database and relaxing it with the learned potential PET-OMat"}, "values": {"host_band_gap_eV": 5.78, "stable_charges": [4, 3, 0], "further_charges_may_be_stable": true, "transition_levels": [{"charges": "+4/+3", "above_valence_band_eV": 4.1, "below_conduction_band_eV": 1.68}, {"charges": "+3/0", "above_valence_band_eV": 4.33, "below_conduction_band_eV": 1.45}]}, "ground_state": {"method": "r²SCAN", "program": "our DFT code", "energy_above_hull_meV_per_atom": 20, "magnetic_order": "none"}, "repeats": [{"of": "the study of a defect in HSE06", "report": ["Our DFT code repeated one HSE06 run for each charge that counts, on the structure that was picked from VASP's runs, with its own PAW files. Counting from the valence-band top, it has (+4/+3) at 4.09 eV; (+3/+1) at 4.23 eV; (+1/0) at 4.29 eV, where VASP has (+4/+3) at 4.10 eV; (+3/0) at 4.33 eV. VASP's values are in brackets. The gap, the step from the supercell's k-point to the true valence-band top and the permittivity weren't repeated. Our DFT code's orbitals weren't examined, so VASP's runs decide which states count.", "VASP finds no acceptor level, and the states that our DFT code repeated give none."], "run_times": {"this_calculation": ["Our DFT code, HSE06 single point, 6 runs (1 k-point): from 89 s (97 atoms, charged cell) to 3.8 min (97 atoms, spin-polarised, charged cell) on 16 vCPUs (AMD EPYC), summing to 14 min.", "pydefect, finite-size charge corrections, 4 runs: 2 to 3 s each on 4 vCPUs (AMD EPYC), summing to 9 s.", "Our DFT code, r²SCAN single point with band energies (12 atoms, 128 k-points, bands at 26 k-points): 20 s on 4 vCPUs (AMD EPYC).", "Together these used 3.8 vCPU-hours."]}}], "notes_on_the_results": {"notes": ["VASP then ran HSE06 on five of the defect's structures and on the perfect cell, with the atoms held. Those are the states that were stable in r²SCAN or might become so, and the hybrid hasn't tested any other charge. The valence-band top is the perfect cell's highest level, moved by r²SCAN's step from its k-point to the true top, and the gap of 5.8 eV is HSE06's by our DFT code. These values leave out spin–orbit coupling, which narrows the ground state's gap by 0.03 eV.", "As the Fermi level rises through the gap, the defect's charge goes from +4 to +3, then 0. (+4/+3) lies 4.10 eV above the valence-band top and 1.68 eV below the conduction-band bottom. (+3/0) lies 4.33 eV above the valence-band top and 1.45 eV below the conduction-band bottom. It takes more than one electron at once (negative U), and there the charge +2 lies 0.18 eV higher and +1 lies 0.07 eV higher. No negative state was found to be stable in the gap.", "Counting from the valence-band top, the study from r²SCAN's energies, in the same gap, has (+4/+3) at 4.02 eV; (+3/0) at 4.21 eV.", "At a charge of +4, it has 6 O at 1.99 to 2.07 Å, and one Hf atom has moved 1.0 Å away from it. At a charge of +3, with one unpaired electron and 84% of the atoms' spin on two Hf, it has 6 O at 2.00 to 2.09 Å, and one Hf atom has moved 0.8 Å away from it. At a charge of 0, it has 7 O at 2.12 to 2.39 Å, and one O atom has moved 0.7 Å away from it.", "Where Hf has a partly filled d or f shell, its levels are less sure, since its structures and spins are r²SCAN's, and a hybrid too can misplace such a shell. No run was made at a negative charge, since the search stops where PBEsol shows no level of the defect's own for more electrons, so such a state isn't ruled out.", "HSE06 often makes so wide a gap too narrow, by a few tenths of an eV or, in the widest, by over 2 eV, so levels may lie further from one edge or both than is given, and one just inside the true gap may be missed."]}, "run_times": {"this_property": ["Our DFT code, r²SCAN single point (12 atoms, 90 k-points): 11 s on 4 vCPUs (AMD EPYC).", "Our DFT code, HSE06 single point with band energies (12 atoms, 36 k-points, bands at 2 k-points): 37 s on 16 vCPUs (AMD EPYC).", "Our DFT code, r²SCAN single point with band energies (12 atoms, 128 k-points, bands at 4 k-points): 13 s on 4 vCPUs (AMD EPYC).", "Our DFT code, r²SCAN DFPT Γ-point phonons, permittivity and Born charges with their ground state (12 atoms, 90 k-points, 90-point k-mesh for the density and further k-points of its own for the field's response): 76 s on 16 vCPUs (Intel Xeon).", "pydefect, finite-size charge corrections, 17 runs: 2 to 4 s each on 4 vCPUs (AMD EPYC), summing to 43 s.", "Its runs, timed or not, include those on the perfect crystal, and the semilocal search for the defect's structures."]}}